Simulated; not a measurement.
{"formula": "PtTe2Se2", "space_group": "C2/m", "property": "relaxed structure and formation energy", "method": {"name": "r²SCAN+rVV10", "program": "our DFT code", "known_error": "On layered crystals in our tests, it missed measured formation enthalpies by 0.08 eV per atom and volumes by 1.9% on average. Its competing phases and elements may have used any of our builds. Put on one zero, their energies agreed within 0.13 meV per atom in nine of ten, but about one magnetic run in fifty ended in another state."}, "notes": ["The values with spin–orbit coupling rest on a further run, with no atom moved. All the others leave it out. In our tests on six compounds, our DFT code and VASP differed by 0.01 eV per atom on average in the coupling's effect on the formation energy.", "The hull is built from a list of measured and predicted phases of these elements, in the same method. Most of those were relaxed by a learned potential and then loosely by DFT, which in a few left the potential's cell as it was.", "In our tests the cohesive energies of 22 transition metals missed by 0.4 eV per atom on average, and a compound carries its elements' errors in proportion.", "The states at the Fermi level are averaged over about 0.1 eV.", "The formation energy is relative to fcc Pt, trigonal Te and trigonal Se.", "Our list of phases has no other structure of this formula, so none was compared."], "structure": {"cell": {"a": 10.241, "b": 4.052, "c": 6.678, "beta": 94.61}, "sites": [["Pt", "2a", 0, 0, 0], ["Te", "4i", 0.3948, 0, 0.7749], ["Se", "4i", 0.1496, 0, 0.7183]], "relaxed_in": "r²SCAN+rVV10", "before_relaxation": {"source": "a calculated one from the Alexandria database", "space_group": "C2/m", "cell": {"a": 10.272, "b": 4.105, "c": 7.11, "beta": 97.2}, "sites": [["Pt", "2a", 0, 0, 0], ["Te", "4i", 0.3897, 0, 0.7843], ["Se", "4i", 0.1398, 0, 0.7291]]}}, "values": {"formation_energy_eV_per_atom": -0.165, "energy_above_hull_meV_per_atom": 105, "cohesive_energy_eV_per_atom": 3.47, "band_gap_eV": 0.0, "states_at_fermi_level_per_eV_per_atom": 0.22, "unenhanced_sommerfeld_coefficient_mJ_per_K2_per_mol_of_atoms": 0.52, "density_g_per_cm3": 7.31, "volume_Å3_per_atom": 27.62, "magnetic_order": "none", "formation_energy_with_spin_orbit_eV_per_atom": -0.152, "band_gap_with_spin_orbit_eV": 0.0, "states_at_fermi_level_with_spin_orbit_per_eV_per_atom": 0.22, "dimensions_of_bonding": 2, "is_polar": false, "nearest_neighbours_Å": {"Te–Se": 2.51, "Pt–Se": 2.52}, "neighbours": {"Pt": "2 Se at 2.52 Å and 4 Te at 2.70 Å [PtSe₂Te₄ octahedron, angles 80 to 100°]", "Te": "1 Se at 2.51 Å and 2 Pt at 2.70 Å", "Se": "1 Te at 2.51 Å and 1 Pt at 2.52 Å (Te–Se–Pt 123°)"}, "lowest_mixture_of_other_formulas": [{"formula": "PtSe2", "space_group": "P-3m1", "share_of_atoms": 0.4, "formation_energy_eV_per_atom": -0.443, "structure_is_from": "the Materials Project"}, {"formula": "Te2Se", "space_group": "C2", "share_of_atoms": 0.4, "formation_energy_eV_per_atom": -0.019, "structure_is_from": "our own calculations"}, {"formula": "PtTe2", "space_group": "P-3m1", "share_of_atoms": 0.2, "formation_energy_eV_per_atom": -0.427, "structure_is_from": "the Materials Project"}], "energy_above_that_mixture_meV_per_atom": 105}, "notes_on_the_results": {"notes": ["DFT reaches this structure both by itself and after a learned potential has taken the relaxation's first steps. No distortion of lower symmetry was looked for, except any that an order of spins or orbitals brings, so the crystal may be unstable against one.", "The strongest bonds, judged by their lengths, form layers, and the shortest contact between those is Te–Se at 3.86 Å.", "No lower state came from starting with parallel spins.", "Its electrons could fill whole bands, but these overlap the next by at least 0.87 eV."]}, "run_times": {"relaxation_and_ground_state": ["The learned potential PET-MAD, first guess at the structure, which DFT may not use (5 atoms): 10 s on 4 vCPUs (AMD EPYC).", "Our DFT code, r²SCAN+rVV10 single point, 5 runs (5 atoms): from 10 s (72 k-points, spin-polarised) to 15 s (240 k-points, spin-polarised, light settings) on 4 vCPUs (AMD EPYC), summing to 60 s.", "Our DFT code, r²SCAN+rVV10 relaxation, 3 runs (5 atoms): from 7 s (288 k-points, 2 steps) to 30 s (750 k-points, 9 steps) on 16 vCPUs (AMD EPYC), summing to 48 s.", "Our DFT code, r²SCAN+rVV10 relaxation, 2 runs (5 atoms, 108 k-points, 7 steps): 14 to 16 s each on 4 vCPUs (AMD EPYC).", "Our DFT code, r²SCAN+rVV10 single point with band energies (5 atoms, 300 k-points, bands at 451 k-points): 13 s on 16 vCPUs (AMD EPYC).", "Our DFT code, r²SCAN+rVV10 single point with density of states (5 atoms, 162 k-points, 1,296-point k-mesh for the density of states): 9 s on 16 vCPUs (AMD EPYC).", "Our DFT code, r²SCAN+rVV10+SOC single point with density of states (5 atoms, 162 k-points, 1,296-point k-mesh for the density of states): 25 s on 16 vCPUs (AMD EPYC).", "Together these used 32 vCPU-minutes."]}}